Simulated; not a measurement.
{"formula": "La2MgMnSe5", "space_group": "Cmc2_1", "property": "altermagnetism and spin splitting", "method": {"name": "r²SCAN", "program": "dft", "known_error": "Its classing of a given order agreed with a second analysis for all 137 antiferromagnets in our tests, so it is as sure as the calculated order and structure."}, "notes": ["The remaining notes are on the crystal's structure and ground state.", "r²SCAN can choose the wrong magnetic order, or give one to a crystal that really has none."], "caution": "The crystal's structure or ground state is in some doubt; see the notes after the results.", "structure": {"cell": {"a": 4.171, "b": 17.498, "c": 12.23}, "sites": [["La", "4a", 0, 0.114, 0], ["La", "4a", 0, 0.1315, 0.3841], ["Mg", "4a", 0, 0.2053, 0.6736], ["Mn", "4a", 0, 0.4407, 0.2314], ["Se", "4a", 0, 0.0496, 0.6261], ["Se", "4a", 0, 0.2877, 0.0246], ["Se", "4a", 0, 0.3101, 0.3299], ["Se", "4a", 0, 0.3564, 0.6869], ["Se", "4a", 0, 0.4969, 0.9128]], "relaxed_in": "r²SCAN", "starting_structure": "a calculated one from the Alexandria database"}, "values": {"is_altermagnet": false, "largest_spin_moment_within_a_sphere_μB": 4.14, "best_other_order_less_best_altermagnet_meV_per_magnetic_atom": -40}, "ground_state": {"method": "r²SCAN", "program": "dft", "energy_above_hull_meV_per_atom": 20, "magnetic_order": "antiferromagnetic"}, "notes_on_the_results": {"notes": ["In the calculated order, spins are opposed in all of the Mn–Mn pairs at 4.17 Å. The real crystal's pattern can be another.", "It isn't an altermagnet, since a translation takes one spin's atoms to the other's, which makes the two spins' bands the same at every k-point. Of the orders that were searched, the best altermagnet lies 40 meV per Mn higher. That compares the best order of each sort on the structure and k-points of the search's rougher runs, and so leaves out what each gains by relaxing.", "The remaining notes are on the crystal's structure and ground state.", "Without a U, the gap in r²SCAN of a compound with moments on an open d shell can be several times too narrow."]}}